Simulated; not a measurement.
{"formula": "InGaS3", "space_group": "Cmc2_1", "property": "point defect", "of": {"defect": "interstitial S"}, "method": {"name": "r²SCAN+rVV10 supercell at one k-point, searched from several starting structures in PBEsol, corrected for its size, and set against HSE06's band edges", "program": "VASP 6.6.1, with our DFT code for the band edges and the permittivity, and pydefect 0.10.1 for the correction", "known_error": "This sort of defect wasn't checked systematically, but donors' levels deeper than 0.1 eV were 0.4 eV from measured ones on average, and anion vacancies' 0.6 eV; formation energies were 0.5 eV off for Schottky and Frenkel pairs, nearly all in halides, and a like calculation of neutral oxygen vacancies was 0.8 eV off."}, "notes": ["Charges from +4 to −2 were calculated, in a supercell of 50 atoms whose images lie 9.7 Å apart. There, at one mean-value k-point, away from Γ, VASP relaxed 23 defect structures with PBEsol, and then, with r²SCAN+rVV10, the best at each charge that the defect held. A relaxation stops, often at its first step in the second functional, once it is predicted to gain under 4 meV more in the first or 8 meV in the second, and that gain is counted. One that runs out of steps may have up to 50 meV left. The size correction (after Kumagai and Oba) uses a static permittivity of 6.7 to 12.6 by axis.", "The remaining notes are on the crystal's structure and ground state.", "The gap in r²SCAN+rVV10 is typically 20 to 30% too narrow, by our tests."], "caution": "Some of these results are doubtful; see the notes after them.", "values": {"host_band_gap_eV": 2.77, "stable_charges": [2, 1, 0, -2], "transition_levels": [{"charges": "+2/+1", "above_valence_band_eV": 0.54, "below_conduction_band_eV": 2.23}, {"charges": "+1/0", "above_valence_band_eV": 1.01, "below_conduction_band_eV": 1.76}, {"charges": "0/-2", "above_valence_band_eV": 2.5, "below_conduction_band_eV": 0.27}], "formation_energy_with_fermi_level_at_valence_band_top_eV": {"+4": -0.18, "+3": -0.2, "+2": -0.21, "+1": 0.33, "0": 1.34, "-1": 4.47, "-2": 6.34}, "formation_energy_with_fermi_level_in_mid_gap_eV": 1.34, "growth_for_these_energies": {"favours_the_defect": "most", "chemical_potentials_from_elements_at_0_K_eV": {"S": 0.0}, "in_equilibrium_with": ["elemental S"]}, "opposite_growth": {"chemical_potentials_from_elements_at_0_K_eV": {"S": -1.05}, "in_equilibrium_with": ["solid GaS from the Materials Project", "solid InS from the Materials Project"], "adds_to_formation_energy_eV": 1.05}, "unpaired_electrons": {"+2": 0, "+1": 1, "0": 0, "-2": 0}, "capture_of_a_carrier": {"charge_before": 1, "captures": "electron", "zero_phonon_line_eV": 1.76, "relaxation_energy_eV": 0.37, "mean_phonon_energy_meV": 33, "huang_rhys_factor": 11.1, "classical_barrier_to_nonradiative_capture_eV": 1.3, "emission_peak_if_radiative_eV": 1.39, "emission_width_at_300_K_eV": 0.35}}, "structure": {"cell": {"a": 3.763, "b": 19.235, "c": 6.157}, "sites": [["In", "4a", 0, 0.1667, 0], ["Ga", "4a", 0, 0.3856, 0.0555], ["S", "4a", 0, 0.0646, 0.7064], ["S", "4a", 0, 0.2797, 0.2402], ["S", "4a", 0, 0.3969, 0.6948]], "relaxed_in": "r²SCAN+rVV10", "starting_structure": "a calculated one from the Materials Project"}, "ground_state": {"method": "r²SCAN+rVV10", "program": "our DFT code", "energy_above_hull_meV_per_atom": 0, "magnetic_order": "none"}, "notes_on_the_results": {"notes": ["Aligned by the mean electrostatic potential, HSE06's valence-band top lies 0.38 eV below r²SCAN+rVV10's, and its conduction-band bottom 0.14 eV above r²SCAN+rVV10's, whose gap is 2.26 eV with the supercell's settings. Unless it is said below, a deep level stays put while those edges move, so its depth changes by that edge's shift.", "The level (0/−2) takes more than one electron at once (negative U), and there the charge −1 lies 0.63 eV higher.", "At a charge of −2, it has 1 Ga at 2.25 Å and 2 In at 2.51 to 2.60 Å, and 2 S atoms have moved 1.0 to 1.2 Å away from it. At a charge of 0, it has 1 S at 2.04 Å and 1 Ga at 2.22 Å, and one S atom has moved 0.9 Å away from it. At a charge of +1, with one unpaired electron and 48% of the atoms' spin on one S, it has 1 S at 1.99 Å and 1 Ga at 2.32 Å, and one S atom has moved 0.9 Å away from it. At a charge of +2, it has 2 S at 1.99 to 2.19 Å.", "At a charge of +4 it or the atoms near it can rearrange, but the best such structure that was found misses being stable by 0.03 eV where it comes nearest: it has 3 S at 1.99 to 2.29 Å.", "At a charge of +1 the defect can capture an electron from the conduction-band bottom, which frees 1.76 eV. The atoms then move, by 3.0 amu^½ Å in mass-weighted distance, and give 0.37 eV to phonons, so the emission peaks at 1.39 eV. Of that relaxation, 0.12 eV is the correction for the cell's size, mostly for the ions' polarisation beyond it. The motion and its forces are only those within the cell. By the forces that set off that motion, the phonons' mean energy is 33 meV, and so the Huang–Rhys factor is 11. That makes the band 0.26 eV wide at half its height in the cold, and 0.35 eV at 300 K. The two states' parabolas cross 1.3 eV up, which is the classical barrier to capture without light. Any error in HSE06's gap passes into these energies. Stiff modes rule the phonons' mean energy, so the Huang–Rhys factor is a lower bound. In our tests in GaN, this method's emission peaks were 0.15 to 0.9 eV too low.", "That near the conduction-band bottom, and at so high a charge, (0/−2) may not lie in the gap at all, given the error of the correction for the cell's size.", "With the Fermi level less than 0.10 eV above the valence-band top its energy is below zero, so it would form until it had pushed the Fermi level back.", "The size correction reaches 3.1 eV, so the energy at a charge of +4 and +3 is less sure. Each charge's spin was chosen at a k-point that splits degenerate levels, and in PBEsol unless another came close there, so a higher one may be the true one. Only its likeliest places were calculated, so a lower one may have been missed. Only the nearest neighbours are listed, so longer bonds may be left out. HSE06 often makes so wide a gap too narrow, by a few tenths of an eV or, in the widest, by over 2 eV, so levels may lie further from one edge or both than is given, and one just inside the true gap may be missed. The edges' error also passes into the formation energies of charged states, and of those with a shallow or localised carrier."]}, "run_times": {"this_property": ["Our DFT code, r²SCAN single point, 2 runs (10 atoms): 9 s (40 k-points) and 22 s (200 k-points) on 4 vCPUs (AMD EPYC).", "Our DFT code, r²SCAN single point with band energies, 3 runs (10 atoms): from 12 s (40 k-points, bands at 14 k-points) to 25 s (40 k-points, bands at 63 k-points) on 4 vCPUs (AMD EPYC), summing to 50 s.", "Our DFT code, HSE06 single point with band energies (10 atoms, 48 k-points, bands at 4 k-points): 66 s on 16 vCPUs (AMD EPYC).", "Our DFT code, r²SCAN DFPT Γ-point phonons, permittivity and Born charges with their ground state (10 atoms, 60 k-points, further k-points of its own for the field's response): 38 s on 16 vCPUs (AMD EPYC).", "pydefect, finite-size charge corrections, 32 runs: 2 to 6 s each on 4 vCPUs (AMD EPYC), summing to 80 s.", "Its runs, timed or not, include those on the perfect crystal, and any on an element, but not those behind its hull of competing phases."]}}